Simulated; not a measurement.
{"formula": "ScFe6Ge4", "space_group": "R-3m", "property": "magnetocrystalline anisotropy and orbital moments", "method": {"name": "r²SCAN with spin–orbit coupling, in the projected form, by second variation, summed by tetrahedra, without the spins' canting", "program": "dft", "known_error": "On 20 ferromagnetic metals in our tests, given their measured structures and orders, it had the measured easy direction for 16 and the anisotropy constant within a factor of two for 10, but another order can reverse its sign. r²SCAN has no unique form for spins that can tilt. On 60 random magnets with small cells, in the DFT code but with smearing, older PAW data and coarser k-meshes, the spin–orbit part in its multicollinear form, which we trust less, differed from the projected form's by a median of 21%, and had the other sign for 6."}, "notes": ["The anisotropy is for 0 K, and includes the dipolar energy. We haven't tested the orbital moments against measurements.", "An element's sites are numbered as they come in the structure.", "The remaining notes are on the crystal's structure and ground state.", "r²SCAN can give a metal moments that are too large, or that the real one lacks, and can choose the wrong order."], "values": {"anisotropy_constant_MJ_per_m3": -0.46, "anisotropy_energy_meV_per_magnetic_atom": -0.071, "easy_plane_at_right_angles_to": "c", "direction_is_clear_of_the_k_point_error": true, "orbital_moments_μB": {"spins along c": {"Fe": 0.061, "Ge1": -0.002}, "spins along a": {"Fe": 0.063, "Ge1": -0.001}}}, "structure": {"cell": {"a": 5.095, "c": 19.978}, "sites": [["Sc", "3a", 0, 0, 0], ["Fe", "18h", 0.1623, 0.8377, 0.4368], ["Ge", "6c", 0, 0, 0.1306], ["Ge", "6c", 0, 0, 0.333]], "relaxed_in": "r²SCAN", "starting_structure": "a calculated one from the Materials Cloud three-dimensional crystals database, as copied in the data set Massive Atomic Diversity"}, "ground_state": {"method": "r²SCAN", "program": "dft", "energy_above_hull_meV_per_atom": 0, "magnetic_order": "antiferromagnetic"}, "notes_on_the_results": {"notes": ["In the calculated order, spins are parallel out to 3.91 Å, and opposed in all of the Fe–Fe pairs at 4.13 Å and in none at 4.41 Å. The real crystal's pattern can be another.", "Spin–orbit coupling is added to the collinear state by second variation. In r²SCAN the spin moments within atomic spheres are Fe ±2.72, Ge1 ±0.07 μB.", "The spins lie in the plane at right angles to c. Along c they cost 0.071 meV per magnetic atom more, so K = −0.46 MJ/m³, to within about 0.02 from the k-points and how they are summed.", "In meV per magnetic atom, the energy along a less that along c is made of +0.069 from spin–orbit coupling in second variation with smearing, −0.008 from removing the smearing and −0.132 from the dipolar fields between the atoms (without a sample's shape). Half the change in each element's spin–orbit energy is Sc −0.002, Fe +0.091, Ge −0.019. That splits what two elements cause together equally between them, and would add up to the first part if second order were exact.", "Orbital moments are means over a site's atoms, projected on orthogonalised (Löwdin) atomic orbitals, in second variation, and positive where parallel to the atom's spin.", "The dipolar part is summed over the spin density of the run without spin–orbit coupling. It leaves out each atom's field on itself, taking an atom to be all the points that lie nearest to it.", "In its projected form, r²SCAN sees the spin density only along the direction that is being tested, so a tilt of the spins away from that direction has no exchange field. Symmetry lets the spins cant when they lie along some of these directions. The projected form leaves out the energy of that canting, which can exceed the whole anisotropy, and reverse its sign.", "The finest k-mesh has 1,352 points. The directions' energies are summed on it by tetrahedra, which have no smearing but converge more slowly with the k-mesh. The density, the spin and orbital moments and the elements' shares have a Gaussian smearing of 0.1 eV. The PAW data and the cutoff, of 561 eV, are the defaults of the DFT code."]}, "run_times": {"this_property": ["r²SCAN single point (22 atoms, 169 k-points, spin-polarised): 41 s on 8 vCPUs (Intel Xeon).", "NumPy and SciPy, dipolar sum over the spin density: 14 s on 8 vCPUs (Intel Xeon).", "r²SCAN single point with force-theorem magnetic anisotropy, continued from the converged state, 2 runs (22 atoms, 169 k-points, spin-polarised): 2.2 min and 6.6 min (1,352-point k-mesh for the non-self-consistent bands) on 8 vCPUs (Intel Xeon).", "Together these used 77 vCPU-minutes."]}}